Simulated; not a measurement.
{"formula": "GdTl3", "space_group": "Pm-3m", "property": "Mössbauer parameters", "of": {"nucleus": "155Gd"}, "method": {"name": "r²SCAN", "program": "dft", "known_error": "In our tests its isomer shifts missed 17 measured ones by 0.02 mm/s on average, of a range of 0.7."}, "notes": ["The parameters are for atoms at rest. Velocities are for the γ ray of 86.5 keV. The coupling is eQVzz, for the ground level's tabulated quadrupole moment Q of +1270 mb (Stone, IAEA, INDC(NDS)-0833, 2021).", "The isomer shift is against a source in SmPd₃, from the density at the nucleus by a straight line that is fitted to the measured shifts of 17 sites. Thirteen of those sites are in closely related silicides, and none is in an oxide. In our tests on three metals, Vzz was 0.4 to 1.6 times the measured one.", "Spin–orbit coupling is left out, which can move the gradients at and beside Gd and Tl. In our tests it moved some heavy elements' by next to nothing, and Bi's in Bi₂Se₃ by over half.", "The gradients are those of the magnetic state, whose order, uneven filling of the orbitals or slight distortion can give a site a gradient or an asymmetry that the structure's symmetry forbids.", "The remaining notes are on the crystal's structure and ground state.", "r²SCAN can choose the wrong magnetic order in a metal."], "caution": "Some of these results are doubtful; see the notes after them.", "values": {"sites": {"Gd": {"isomer_shift_mm_per_s": 0.61, "quadrupole_coupling_mm_per_s": -0.12}}}, "structure": {"cell": {"a": 4.749}, "sites": [["Gd", "1a", 0, 0, 0], ["Tl", "3c", 0, 0.5, 0.5]], "relaxed_in": "r²SCAN", "starting_structure": "a measured one from the Crystallography Open Database"}, "ground_state": {"method": "r²SCAN", "program": "dft", "energy_above_hull_meV_per_atom": 0, "magnetic_order": "antiferromagnetic"}, "notes_on_the_results": {"notes": ["At Gd, a coarser mesh of k-points changes the quadrupole coupling by 0.05 mm/s.", "So its gradient, in 10²¹ V/m², isn't given as a value: Vzz = −0.26 along ⟨100⟩ and η = 0.", "No hyperfine field is given, since in our tests at Eu and Gd its contact part was 3 to 8 times the whole measured field.", "The structure's symmetry would allow no gradient at Gd, but the magnetic order, or a distortion too slight to be shown, breaks that symmetry."]}, "run_times": {"this_property": ["r²SCAN single point with electric field gradients, 2 runs (8 atoms, spin-polarised): 19 s (882 k-points) and 35 s (1,728 k-points) on 16 vCPUs (AMD EPYC)."]}}